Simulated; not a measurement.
{"formula": "CaSbS3", "space_group": "Pnma", "property": "Mössbauer parameters", "of": {"nucleus": "121Sb"}, "method": {"name": "r²SCAN", "program": "dft", "known_error": "In our tests its isomer shifts missed 16 measured ones by 0.5 mm/s on average, and its quadrupole couplings missed 83 measured ones of various elements, three of them Sb's, by 10% in the median."}, "notes": ["The parameters are for atoms at rest. Velocities are for the γ ray of 37.13 keV. The coupling is eQVzz, for the ground level's tabulated quadrupole moment Q of −543 mb (Stone, IAEA, INDC(NDS)-0833, 2021).", "The isomer shift is against InSb, from the density at the nucleus by a straight line that is fitted to the measured shifts of 16 sites. In our tests that line put InSb itself at +0.47 mm/s, and not at zero. How well it ranks similar crystals hasn't been tested.", "Spin–orbit coupling is left out, which can move the gradients at and beside Sb. In our tests it moved some heavy elements' by next to nothing, and Bi's in Bi₂Se₃ by over half."], "values": {"sites": {"Sb": {"isomer_shift_mm_per_s": -4.03, "quadrupole_coupling_mm_per_s": 2.6, "Vzz_1e21_V_per_m2": -5.94, "asymmetry": 0.03, "Vzz_axis": "towards a neighbouring S"}}}, "structure": {"cell": {"a": 7.763, "b": 3.983, "c": 14.211}, "sites": [["Ca", "4c", 0.0858, 0.25, 0.1803], ["Sb", "4c", 0.3311, 0.25, 0.935], ["S", "4c", 0.19, 0.25, 0.779], ["S", "4c", 0.3618, 0.25, 0.4971], ["S", "4c", 0.4608, 0.25, 0.117]], "relaxed_in": "r²SCAN", "starting_structure": "a calculated one from the Alexandria database"}, "ground_state": {"method": "r²SCAN", "program": "dft", "energy_above_hull_meV_per_atom": 104, "magnetic_order": "none"}, "notes_on_the_results": {"notes": ["By Löwdin's projections, Sb's valence shell holds 1.72 s and 2.39 p electrons, of which the p orbital along the axis of Vzz holds 0.81 electrons, and the two across it 0.79 each on average. These counts move charge from anions to cations, so they compare only between sites with like neighbours, and to about 0.03 electron. In our tests an imbalance of under 0.2 electron followed the gradient poorly. In a few test crystals an s electron was worth about −19 mm/s of shift, and a p electron +1."]}, "run_times": {"this_property": ["r²SCAN single point with electric field gradients, 2 runs (20 atoms): 22 s (200 k-points) and 23 s (432 k-points) on 16 vCPUs (Intel Xeon).", "r²SCAN single point (20 atoms, 240 k-points): 44 s on 16 vCPUs (Intel Xeon).", "Together these used 24 vCPU-minutes."]}}